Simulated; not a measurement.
{"formula": "AgBi2F12", "space_group": "P-1", "property": "relaxed structure and formation energy", "method": {"name": "r²SCAN+rVV10", "program": "dft", "known_error": "On layered crystals in our tests, it missed measured formation enthalpies by 0.08 eV per atom and volumes by 1.9% on average; but in 131 F-rich crystals, r²SCAN+rVV10, mostly without a U, made every volume smaller than the measured one, by 6% on average. Its competing phases and elements may have used any of our builds. Put on one zero, their energies agreed within 0.13 meV per atom in nine of ten, but about one magnetic run in fifty ended in another state."}, "notes": ["A learned potential took the relaxation's first steps, and DFT finished it. No distortion of lower symmetry was looked for, except any that an order of spins or orbitals brings, so the crystal may be unstable against one.", "The values with spin–orbit coupling rest on a further run, with no atom moved and the spins started along c. All the others leave it out. In our tests on four compounds of Pb, formation energies lay 0.12 eV per atom below measured enthalpies on average without the coupling, and 0.03 below with it.", "The hull is built from a list of measured and predicted phases of these elements, in the same method. Most of those were relaxed by a learned potential and then loosely by DFT, which in a few left the potential's cell as it was.", "In our tests the cohesive energies of 22 transition metals missed by 0.4 eV per atom on average, and a compound carries its elements' errors in proportion.", "Without spin–orbit coupling, which lowers free atoms of Tl, Pb, Bi and Po, the cohesive energy is too high.", "A label such as F1 counts that element's sites, in the structure's order.", "The formation energy is relative to fcc Ag, rhombohedral Bi and F₂ molecules.", "Our list of phases has no other structure of this formula, so none was compared.", "Its gap is called direct or indirect in the zone of the magnetic cell, which is twice as large as the crystal's primitive cell and folds its bands.", "Without a U, the gap in r²SCAN+rVV10 of a compound with moments on an open d shell can be several times too narrow.", "r²SCAN+rVV10 can choose the wrong magnetic order, or give one to a crystal that really has none."], "structure": {"cell": {"a": 5.022, "b": 5.493, "c": 8.687, "alpha": 76.87, "beta": 89.71, "gamma": 66.81}, "sites": [["Ag", "1a", 0, 0, 0], ["Bi", "2i", 0.2293, 0.5283, 0.7188], ["F", "2i", 0.1854, 0.2384, 0.2785], ["F", "2i", 0.1668, 0.2657, 0.6167], ["F", "2i", 0.1946, 0.2806, 0.9344], ["F", "2i", 0.2959, 0.7486, 0.8712], ["F", "2i", 0.3133, 0.7605, 0.5342], ["F", "2i", 0.3457, 0.7027, 0.2207]], "relaxed_in": "r²SCAN+rVV10", "before_relaxation": {"source": "a measured one from the Crystallography Open Database", "space_group": "P-1", "cell": {"a": 5.218, "b": 5.579, "c": 8.934, "alpha": 76.08, "beta": 88.93, "gamma": 65.08}, "sites": [["Ag", "1a", 0, 0, 0], ["Bi", "2i", 0.2261, 0.5187, 0.7264], ["F", "2i", 0.177, 0.255, 0.277], ["F", "2i", 0.182, 0.264, 0.626], ["F", "2i", 0.184, 0.273, 0.927], ["F", "2i", 0.271, 0.737, 0.87], ["F", "2i", 0.3, 0.75, 0.548], ["F", "2i", 0.366, 0.711, 0.214]]}}, "values": {"formation_energy_eV_per_atom": -1.874, "energy_above_hull_meV_per_atom": 0, "cohesive_energy_eV_per_atom": 3.13, "band_gap_eV": 1.07, "gap_is_direct": false, "least_direct_gap_eV": 1.13, "density_g_per_cm3": 5.86, "volume_Å3_per_atom": 14.24, "magnetic_order": "antiferromagnetic", "kind_of_order_is_decided_in_this_method": true, "net_moment_μB_per_formula_unit": 0.0, "formation_energy_with_spin_orbit_eV_per_atom": -1.807, "band_gap_with_spin_orbit_eV": 1.06, "dimensions_of_bonding": 2, "is_polar": false, "nearest_neighbours_Å": {"Bi–F": 1.97, "Ag–F": 2.11}, "neighbours": {"Ag": "6 F (4 at 2.11 and 2 at 2.39 Å) [AgF₆ octahedron, uneven bonds, angles 83 to 97°]", "Bi": "6 F at 1.97 to 2.10 Å [BiF₆ octahedron, angles 82 to 100°]", "F1, F2 and F5": "1 Bi at 1.97 to 1.98 Å", "F3 and F4": "1 Bi at 2.09 to 2.10 Å and 1 Ag at 2.11 Å (Bi–F–Ag 130 to 135°)", "F6": "1 Bi at 2.00 Å and 1 Ag at 2.39 Å (Bi–F–Ag 143°)"}, "shortest_distances_of_other_pairs_Å": {"Ag–Bi": 3.81}, "lowest_mixture_of_other_formulas": [{"formula": "BiF5", "space_group": "I4/m", "share_of_atoms": 0.667, "formation_energy_eV_per_atom": -1.98, "structure_is_from": "the Materials Project"}, {"formula": "Ag3F8", "space_group": "P2_1/c", "share_of_atoms": 0.244, "formation_energy_eV_per_atom": -1.246, "structure_is_from": "the Materials Project"}, {"formula": "BiF3", "space_group": "Pnma", "share_of_atoms": 0.089, "formation_energy_eV_per_atom": -2.671, "structure_is_from": "the Materials Project"}], "energy_above_that_mixture_meV_per_atom": -12}, "measured": ["Measured at an unlisted temperature: a = 5.218 Å, b = 5.579 Å, c = 8.934 Å, α = 76.08°, β = 88.93° and γ = 65.08° (Lucier et al., Inorganic Chemistry, 1995; COD 4331385). The relaxed volume is 6.3% smaller. In the measured cell, the relaxed fractional coordinates put every atom within 0.17 Å of its measured place.", "Measured: volume 15.20 Å³/atom (diffraction)."], "notes_on_the_results": {"notes": ["Its volume ends 6% smaller than in the measured structure from which it began. The calculation leaves out thermal and zero-point expansion.", "Through its 6 F, Ag shares corners with 6 Bi. Through its 6 F, Bi shares corners with 3 Ag.", "The strongest bonds, judged by their lengths, form layers, and the shortest contact between those is F–F at 2.79 Å."]}, "run_times": {"relaxation_and_ground_state": ["r²SCAN+rVV10 single point, 17 runs: from 6 s (15 atoms, 90 k-points, light settings) to 20 s (15 atoms, 192 k-points, spin-polarised) on 16 vCPUs, summing to 3.2 min.", "r²SCAN+rVV10 relaxation, 5 runs (spin-polarised): from 16 s (15 atoms, 90 k-points, 2 steps) to 40 s (30 atoms, 96 k-points, 6 steps) on 16 vCPUs (AMD EPYC), summing to 2.2 min.", "r²SCAN+rVV10 single point with band energies, 4 runs (30 atoms, spin-polarised): from 17 s (18 k-points, bands at 13 k-points) to 52 s (96 k-points, bands at 85 k-points) on 16 vCPUs (AMD EPYC), summing to 2.4 min.", "r²SCAN+rVV10+SOC single point with band energies (30 atoms, 18 k-points, bands at 13 k-points): 2.8 min on 16 vCPUs (AMD EPYC).", "Together these used 2.8 vCPU-hours."]}}